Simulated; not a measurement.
{"fragment": "CH3OH", "formula": "CH4O", "covered_by": "CH2CHCH2*, 3 in the cell, or 2.8 a nm²", "face": "Rh(211)", "about": "Part of a network of reactions for the thermal atomic layer deposition of Rh on itself. The slab was cut from the crystal at rev-vdW-DF2's lattice (a = 3.811 Å), and is 8.4 Å thick, with its lowest 50% of atoms held. It has (111) terraces three atoms wide, between (100) steps. In rev-vdW-DF2's tests of this slab with Cl, CO and an adatom, a finer k-mesh than the energies' moved an energy of adsorption by up to 0.02 eV (1.3%), a wider cell (where the site was the same) by 0.006 eV (0.4%), and more held layers by 0.03 eV (1.7%), where the percentages are of those energies' mean size. The clean slab has no moment in rev-vdW-DF2, but r²SCAN+rVV10 has a magnetic state that is 2 meV an atom lower, which isn't used.", "method": "Plane-wave PAW DFT in our DFT code. rev-vdW-DF2 made the structures and vibrations, from starts that learned potentials proposed, and r²SCAN+rVV10, optB88-vdW and RPBE are single points on those structures. optB88-vdW is close kin to rev-vdW-DF2, so their agreement shows little. RPBE has no dispersion, so it binds large fragments too weakly, to the slab and to each other. A star marks what is adsorbed. Energies are electronic, with no zero-point energy unless they say so. PET-MAD ran with D3 dispersion. The slab is Rh72, with its lowest 36 atoms held, in a cell of 1.07 nm² by 25 Å, with a dipole correction. Its k-mesh is 2×2 shifted for structures and 3×3 for energies, which are extrapolated from a Gaussian smearing of 0.2 eV. Each energy had a search for lower electronic states. rev-vdW-DF2's also tested for a magnet, and the other methods have spin only where it found one. In a bond or a structure the slab's atoms are marked (s) and the layer's (l), and z is from the slab's highest atom under the layer alone. Atoms count as bonded within 1.22 times the sum of their covalent radii plus 0.1 Å, and hollows of different stacking aren't told apart. Wavenumbers are with the slab held still, so by the reduced mass the stretch of a bond to one of its atoms is too low, by up to about half where that atom is much the lighter. The layer is held still too, so the stretch of a heavy atom's bond to one of its light atoms can be several times too low. The layer's copies are spectators, and whatever the equation names is added to them. Every structure has that same count, which stay whole on the slab but are arranged anew, and its energy is taken against the layer alone, as its own search arranged it, which needn't be the lowest way. What is added can squeeze the spectators into the rest of a small cell, which can cost more than on a wide face at this coverage. Only a metal atom that is added, bare or in a complex, may bond to spectators, and not if one of its ligands is their like. Any other bond to one counts as another species, and so as another step. Whether such a layer would form, or last at a process's temperature, isn't tested here.", "the_layer_alone_in_rev-vdW-DF2": {"copies_by_their_bonds": {"C to 1 Rh (×3)": 3}}, "known_errors": ["Against 9 binding energies of H, O and small molecules on Ru, Rh and Ir, derived from measurements, the mean absolute error was 0.33 eV (29% of the mean size) in rev-vdW-DF2, 0.49 (43%) in r²SCAN+rVV10, 0.33 (29%) in optB88-vdW and 0.29 (25%) in RPBE. In rev-vdW-DF2, all of them were too strong. RPBE's error is mostly that of NH₃ and two alkanes, which it binds too weakly or not at all. In rev-vdW-DF2, 7 differences between them of over 0.2 eV (0.61 on average) were 25% off, and 100% had the right sign. So rev-vdW-DF2 missed our pass mark (0.2 eV and 25%, with differences under 50% off and 85% right in sign). Trends between faces are barely tested. No measured case had a halogen, a precursor or a large ligand, or was on Mo or a compound.", "That check is of clean faces. Among spectators only two values were checked, water's binding among O on Ru and CO's barrier to burning among O on Rh (with 0.44 of a layer, against the measured 0.5), and the mean absolute error was 0.18 eV (20% of the mean size) in rev-vdW-DF2, 0.33 (37%) in r²SCAN+rVV10, 0.18 (21%) in optB88-vdW and 0.27 (30%) in RPBE. These are too few for a pass.", "A lower arrangement may exist. A fragment that is no step's reactant has seldom had such a start.", "Of 161 random states and tops on covered faces, a search twice as long from another seed found one lower by over 0.1 eV for 29 (18%), by 1.12 eV at most, and only a higher one for 25. It found one for 1 of the 2 that had none.", "In 14 random cases with no spin in the narrower cells, VASP's r²SCAN+rVV10 gave the saddles' heights over their two ends within 0.008 eV of this program's on average (1.0% of their mean size), and 0.04 eV at worst."], "search": "The learned potential PET-MAD relaxed 68 starts, and then 32 changes to the lowest. Another learned potential relaxed the lowest again. DFT relaxed 5 of the proposed structures.", "reaction": "CH3OH(g) → CH3OH*", "its_energy_eV": {"covered": {"rev-vdW-DF2": -0.62, "r²SCAN+rVV10": -0.79, "optB88-vdW": -0.69, "RPBE": 0.22, "range": "1.01 eV, 174% of their mean size (0.17 eV without RPBE)", "signs": "differ, but only by RPBE's"}, "clean": {"rev-vdW-DF2": -0.82, "r²SCAN+rVV10": -0.98, "optB88-vdW": -0.85, "RPBE": -0.2}}, "rise_from_the_clean_face_eV": {"rev-vdW-DF2": 0.2, "r²SCAN+rVV10": 0.19, "optB88-vdW": 0.16, "RPBE": 0.42, "range": "0.26 eV, 107% of their mean size (0.04 eV without RPBE)", "signs": "agree"}, "in_rev-vdW-DF2": {"bonded": "O to 1 Rh", "bonded_on_the_clean_face": "O to 1 Rh", "bonds_to_the_slab_Å": {"O5–Rh(s)": [2.33]}, "own_bonds_Å": {"C1–H2": 1.1, "C1–H3": 1.11, "C1–H4": 1.1, "C1–O5": 1.44, "O5–H6": 0.99}, "bader_charge_e": 0.01, "bader_charges_e": {"C1": 0.46, "H2": 0.02, "H3": 0.03, "H4": 0.01, "O5": -1.05, "H6": 0.55}, "work_function_eV": {"the_layer_alone": 4.25, "with_it": 4.06}, "wavenumbers_cm-1": "71 121 124 150 194 233 598 968 1043 1121 1297 1399 1420 1429 2879 2961 3045 3292", "to_the_nearest_spectators_Å": ["H6–H(l) 2.16", "H2–H(l) 2.25", "H4–H(l) 2.25"], "structure_Å": "C1 0.00 0.00 2.18; H2 0.71 0.77 2.50; H3 0.54 -0.78 1.61; H4 -0.49 -0.44 3.06; O5 -0.98 0.66 1.36; H6 -1.57 -0.03 0.95; Rh(s) -0.35 1.42 -0.74; H(l) -3.28 -0.14 2.26; H(l) 0.68 3.02 2.58; H(l) -1.90 -2.10 2.50"}, "run_times": ["a search for a fragment's layers with the learned potential PET-MAD (152 atoms): 5,100 s on 16 vCPUs (AMD EPYC).", "anneals by molecular dynamics, and relaxations with a learned potential, and not DFT (96 atoms): 37 s on one shared H100.", "relaxations with a learned potential, and not DFT, 2 runs (96 to 102 atoms): 2 to 3 s each on one shared H100.", "rev-vdW-DF2 relaxation of a slab in our DFT code, 9 runs (96 to 102 atoms): 141 to 557 s each on 16 vCPUs (AMD EPYC, Intel Xeon).", "rev-vdW-DF2 single point on a slab in our DFT code, with a search for lower electronic states, 5 runs (96 to 102 atoms): 27 to 1,479 s each on 16 vCPUs (AMD EPYC, Intel Xeon).", "a search for a fragment's poses with the learned potential PET-MAD (78 atoms): 266 s on 16 vCPUs (Intel Xeon).", "a search for a fragment's poses among spectators with the learned potential PET-MAD (102 atoms): 711 s on 16 vCPUs (Intel Xeon).", "r²SCAN+rVV10 single point on a slab in our DFT code, with a search for lower electronic states, 2 runs (96 to 102 atoms): 153 to 517 s each on 16 vCPUs (AMD EPYC, Intel Xeon).", "optB88-vdW single point on a slab in our DFT code, with a search for lower electronic states, 2 runs (96 to 102 atoms): 57 to 161 s each on 16 vCPUs (AMD EPYC, Intel Xeon).", "RPBE single point on a slab in our DFT code, with a search for lower electronic states, 2 runs (96 to 102 atoms): 53 to 71 s each on 16 vCPUs (AMD EPYC, Intel Xeon).", "rev-vdW-DF2 force constants of an adsorbate by finite differences in our DFT code (102 atoms): 2,306 s on 16 vCPUs (Intel Xeon)."]}